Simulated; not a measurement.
{"formula": "NbRhCuGa", "space_group": "F-43m", "property": "effective masses", "method": {"name": "r²SCAN without spin–orbit coupling or phonons, as the bare bands' conductivity masses, averaged over each edge's carriers at 300 K", "program": "The DFT code and BoltzTraP2 26.3.1", "known_error": "We have no test on the edges of a gap that may lie between d levels, whose masses depend strongly on the functional."}, "notes": ["The distance to the next band is the least at one k-point, among the states within 0.1 eV of the edge.", "Coordinates of k are in the reciprocal axes of the conventional cell.", "The remaining notes are on the crystal's structure and ground state.", "In an intermetallic compound, boride, carbide or silicide of a transition metal, the gap in r²SCAN can be too wide as well as too narrow."], "caution": "Some of these results are doubtful; see the notes after them.", "structure": {"cell": {"a": 6.133}, "sites": [["Nb", "4a", 0, 0, 0], ["Rh", "4c", 0.25, 0.25, 0.25], ["Cu", "4d", 0.75, 0.75, 0.75], ["Ga", "4b", 0.5, 0.5, 0.5]], "relaxed_in": "r²SCAN", "starting_structure": "a calculated one from the Open Quantum Materials Database"}, "values": {"electron_mass_mₑ": 1.1, "electron_density_of_states_mass_mₑ": 2.2, "effective_density_of_conduction_states_at_300_K_per_cm3": 8.4e+19, "conduction_bottom_at": "X", "distance_to_the_next_conduction_band_eV": 0.28, "hole_mass_mₑ": 1.2, "hole_density_of_states_mass_mₑ": 8.3, "effective_density_of_valence_states_at_300_K_per_cm3": 6e+20, "valence_top_at": "near k = (0.43, 0.43, 0)", "distance_to_the_next_valence_band_eV": 0.0}, "ground_state": {"method": "r²SCAN", "program": "dft", "energy_above_hull_meV_per_atom": 96, "magnetic_order": "none"}, "notes_on_the_results": {"notes": ["The gap of these bands, 0.18 eV, is well under HSE06's with spin–orbit coupling, 0.51, but HSE06 can overstate the gaps of such compounds, so either may be the nearer."]}, "run_times": {"this_property": ["r²SCAN single point with band energies, 7 runs (4 atoms, 7×7×7 k-mesh): from 5 s (bands at 45 k-points) to 18 s (bands at 320 k-points) on 4 vCPUs, summing to 71 s.", "BoltzTraP2, band interpolation and Boltzmann transport (4 atoms, 4 bands, 550 irreducible k-points): 43 s on 4 vCPUs (AMD EPYC).", "Together these used 7.6 vCPU-minutes."]}}